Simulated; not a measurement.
{"formula": "LaMgB", "space_group": "Cmcm", "property": "electric field gradients and quadrupole couplings", "method": {"name": "r²SCAN", "program": "dft", "known_error": "In our tests on 74 crystals, 83 quadrupole couplings of various elements lay typically 10% from the measured ones, and within 25% four times in five, though small ones can be far off."}, "notes": ["The gradients are for atoms at rest. Vzz is the tensor's principal value of largest size. A coupling is the size of eQVzz/h, for the isotope's tabulated quadrupole moment Q (Stone, IAEA, INDC(NDS)-0833, 2021)."], "caution": "Some of these results are doubtful; see the notes after them.", "structure": {"cell": {"a": 3.883, "b": 21.083, "c": 3.203}, "sites": [["La", "4c", 0, 0.0849, 0.25], ["Mg", "4c", 0, 0.2911, 0.25], ["B", "4c", 0, 0.4887, 0.25]], "relaxed_in": "r²SCAN", "starting_structure": "a calculated one from the Alexandria database"}, "values": {"sites": {"La": {"Vzz_1e21_V_per_m2": 30.1, "asymmetry": 0.07, "isotope": "139La", "quadrupole_coupling_size_MHz": 150, "highest_NQR_line_MHz": 32.1}, "Mg": {"Vzz_1e21_V_per_m2": -0.36, "asymmetry": 0.52, "isotope": "25Mg", "quadrupole_coupling_size_MHz": 1.74, "highest_NQR_line_MHz": 0.499}, "B": {"Vzz_1e21_V_per_m2": -1.66, "asymmetry": 0.01, "Vzz_axis": "along c", "isotope": "11B", "quadrupole_coupling_size_MHz": 1.63, "highest_NQR_line_MHz": 0.816}}}, "ground_state": {"method": "r²SCAN", "program": "dft", "energy_above_hull_meV_per_atom": 51, "magnetic_order": "none"}, "notes_on_the_results": {"notes": ["By Löwdin's projections, B's p orbital along the axis of Vzz holds 0.94 electrons, and the two across it 0.78 each on average. These counts move charge from anions to cations, so they compare only between sites with like neighbours, and to about 0.03 electron. In our tests an imbalance of under 0.2 electron followed the gradient poorly.", "At La and Mg, a coarser mesh of k-points may change the gradient by up to a quarter, or by 0.04 × 10²¹ V/m² where it is small."]}, "run_times": {"this_property": ["r²SCAN single point with electric field gradients (6 atoms, 2,912 k-points): 15 s on 16 vCPUs (AMD EPYC).", "r²SCAN single point with electric field gradients (6 atoms, 1,440 k-points): 35 s on 4 vCPUs (Intel Xeon).", "r²SCAN single point (6 atoms, 720 k-points): 25 s on 4 vCPUs (Intel Xeon).", "Together these used 8.0 vCPU-minutes."]}}